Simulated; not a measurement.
{"formula": "Sr3UN4", "space_group": "P2/c", "property": "band gap", "method": {"name": "HSE06, without phonons or spin–orbit coupling, but for the values that name the coupling", "program": "dft", "known_error": "In our three tests on gaps that end in an empty f level, HSE06 without spin–orbit coupling lay 0 to 1.1 eV above the measured optical gap."}, "notes": ["HSE06's band edges were sought on its k-mesh, at points where the ground state's bands lie at or near their edges, and where its own levels pointed to a narrower gap. So a place that symmetry doesn't fix is usually taken from those bands, and is only rough.", "The change that spin–orbit coupling makes to the gap is from HSE06 made self-consistent with it.", "Coordinates of k are in the reciprocal axes of the conventional cell.", "The remaining notes are on the crystal's structure and ground state.", "In our tests against measurement, r²SCAN bound U₂N₃ too strongly, by 0.12 to 0.15 eV per atom, though it had UN's formation energy right."], "values": {"band_gap_eV": 2.58, "gap_type": "indirect", "valence_top_at": "near k = (0.5, 0.42, 0)", "conduction_bottom_at": "near k = (0.2, 0, −0.2)", "least_direct_gap_eV": 2.67, "least_direct_gap_at": "near k = (0.2, 0, −0.2)", "band_gap_with_spin_orbit_eV": 2.39, "least_direct_gap_with_spin_orbit_eV": 2.42}, "structure": {"cell": {"a": 6.409, "b": 7.285, "c": 6.302, "beta": 110.48}, "sites": [["Sr", "2e", 0, 0.1211, 0.25], ["Sr", "2e", 0, 0.6276, 0.25], ["Sr", "2f", 0.5, 0.3771, 0.25], ["U", "2f", 0.5, 0.8782, 0.25], ["N", "4g", 0.277, 0.3302, 0.5495], ["N", "4g", 0.3073, 0.0939, 0.0037]], "relaxed_in": "r²SCAN", "starting_structure": "a calculated one from the Alexandria database"}, "ground_state": {"method": "r²SCAN", "program": "dft", "energy_above_hull_meV_per_atom": 0, "band_gap_eV": 1.49, "band_gap_with_spin_orbit_eV": 1.24, "magnetic_order": "none"}, "run_times": {"this_property": ["HSE06 single point with band energies, 2 runs (16 atoms): 85 s (20 k-points, bands at 4 k-points) and 6.4 min (60 k-points, bands at 8 k-points) on 16 vCPUs (Intel Xeon).", "HSE06+SOC single point with band energies (16 atoms, 20 k-points, bands at 4 k-points): 9.0 min on 16 vCPUs (Intel Xeon).", "Together these used 4.5 vCPU-hours."]}}